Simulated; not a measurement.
{"formula": "WS2", "space_group": "P6_3/mmc", "property": "a dopant's or impurity's charge states, levels and formation energy", "of": {"defect": "Sn on S's site"}, "series": ["Guests on S's site in WS2 (P6_3/mmc)", "Sn on S's site in different crystals"], "results": {"r²SCAN+rVV10": {"method": {"name": "r²SCAN+rVV10 supercell at one k-point, searched from several starting structures in PBEsol, corrected for its size, and set against HSE06's band edges, with the energies of the states that are stable or nearly so from a larger supercell of 114 atoms at four k-points", "program": "VASP 6.6.1 for the supercells and the alignment of the band edges, and our DFT code for the host's permittivities, gap in HSE06 and competing phases, with our own scripts for the search, the relaxations and the size correction", "known_error": "As it's run here, against 16 measured levels of s and p elements on a site (12 in Si or Ge), this method was 0.09 eV off on average, or 7% of the gap (34% at worst), where guessing mid-gap is 31% off. That passed our mark. It gave no value for 2 more. The tests of the method as it's run here weren't blind: the calculation, and our rules for which values count, were refined after results on those cases had been seen, though nothing was fitted to them. Formation energies were checked only for 8 interstitial 3d metals in Si, and were 0.43 eV (16%) from measured ones on average, and mostly too low.", "formation_energies": "They are VASP's, all raised by 0.02 eV, which is our DFT code's difference from it on single points at a charge of −1, each with its own elements. That is because VASP's PAW files here are lighter."}, "values": {"host_band_gap_in_HSE06_eV": 1.58, "stable_charges": [1, 0, -1, -2], "transition_levels": [{"charges": "+1/0", "above_valence_band_eV": 0.07, "below_conduction_band_eV": 1.52}, {"charges": "0/-1", "above_valence_band_eV": 0.64, "below_conduction_band_eV": 0.94}, {"charges": "-1/-2", "above_valence_band_eV": 1.06, "below_conduction_band_eV": 0.52}], "formation_energy_with_fermi_level_at_valence_band_top_eV": {"+2": 2.57, "+1": 2.31, "0": 2.38, "-1": 3.02, "-2": 4.08}, "formation_energy_with_fermi_level_in_mid_gap_eV": 2.23, "growth_for_these_energies": {"favours_the_defect": "most", "chemical_potentials_from_elements_at_0_K_eV": {"Sn": 0.0, "S": -1.37}, "in_equilibrium_with": ["elemental Sn", "elemental W"]}, "unpaired_electrons": {"+1": 1, "0": null, "-1": 1, "-2": 0}}, "bader_charges": {"method": "Bader's partition of r²SCAN+rVV10's density in our DFT code, on VASP's structures and spins, in units of e. They are usually much smaller than formal charges.", "by_the_cell's_charge": {"+1": {"guest": 0.76, "atom_that_it_replaces": -0.73, "nearest_neighbours": [{"element": "W", "count": 3, "mean_charge": 1.22, "in_the_perfect_crystal": 1.46}, {"element": "S", "count": 9, "mean_charge": -0.77, "in_the_perfect_crystal": -0.73}]}, "0": {"guest": 0.58, "atom_that_it_replaces": -0.73, "nearest_neighbours": [{"element": "W", "count": 3, "mean_charge": 1.19, "in_the_perfect_crystal": 1.46}, {"element": "S", "count": 9, "mean_charge": -0.78, "in_the_perfect_crystal": -0.73}]}, "−1": {"guest": 0.41, "atom_that_it_replaces": -0.73, "nearest_neighbours": [{"element": "W", "count": 3, "mean_charge": 1.16, "in_the_perfect_crystal": 1.46}, {"element": "S", "count": 9, "mean_charge": -0.79, "in_the_perfect_crystal": -0.73}]}, "−2": {"guest": 0.28, "atom_that_it_replaces": -0.73, "nearest_neighbours": [{"element": "W", "count": 3, "mean_charge": 1.13, "in_the_perfect_crystal": 1.46}, {"element": "S", "count": 9, "mean_charge": -0.8, "in_the_perfect_crystal": -0.73}]}}}, "second_code": {"method": "Our DFT code repeated the stable states in r²SCAN+rVV10 as single points on VASP's structures and spins, with its own PAW files and its own energies of the elements. It then searched each for a lower electronic state, with the spin free and the atoms held. The structures, the band edges, any change in a larger supercell and any hydrogen-like estimate are taken from the first calculation, so those aren't checked.", "levels_above_valence_band": {"(+1/0)": {"VASP_eV": 0.07, "dft_eV": 0.06, "difference_as_percent_of_the_gap": -0.3}, "(0/−1)": {"VASP_eV": 0.64, "dft_eV": 0.64, "difference_as_percent_of_the_gap": 0.0}, "(−1/−2)": {"VASP_eV": 1.06, "dft_eV": 1.05, "difference_as_percent_of_the_gap": -0.6}}, "formation_energy_from_the_elements_in_mid_gap": {"VASP_eV": 3.57, "dft_eV": 3.6, "difference_as_percent": 0.6}, "search_by_charge": {"+1": "It found no state more than 0.05 eV lower.", "0": "It found no state more than 0.05 eV lower.", "−1": "It found no state more than 0.05 eV lower.", "−2": "It found no state more than 0.05 eV lower."}}, "g0w0": {"method": "Our DFT code ran G₀W₀ from r²SCAN, without spin–orbit coupling, on the host's own cell, with a k-mesh of 5×5×2, and on the defect's closed shells, with the supercell's 54 sites and one k-point. A closed shell's quasiparticle gives the level with the atoms held, and our own code corrects that for the cell's size, taking its charge as a point. It also adds the change that treating the layers as dielectric slabs makes to r²SCAN+rVV10's level in that cell. VASP's energy of the relaxation that follows is added where an electron leaves, and subtracted where one arrives. A level that takes several electrons at once is the mean of its steps. These levels weren't converged in the cell's size or checked against measurements, and a d or f level can depend strongly on the functional from which G₀W₀ starts.", "host's_gap_eV": 1.58, "levels": {"(−1/−2)": {"r²SCAN+rVV10's_level_as_percent_of_HSE06's_gap": 67, "G₀W₀'s_level_above_its_valence_band_eV": 1.13, "as_percent_of_its_gap": 71, "steps": [{"from_charge": -2, "to_charge": -1, "G₀W₀'s_level_with_the_atoms_held_eV": 1.04, "r²SCAN+rVV10's_relaxation_energy_eV": 0.1, "change_in_a_larger_supercell_eV": -0.01}]}}}}, "HSE06": {"method": {"name": "HSE06 supercell at one k-point, with the atoms relaxed from where r²SCAN+rVV10 left them after a search in PBEsol, and corrected for its size, with r²SCAN+rVV10's changes of energy in a larger supercell of 114 atoms at four k-points", "program": "Our DFT code, after the semilocal runs in VASP 6.6.1, with our own scripts for the search, the relaxations and the size correction", "known_error": "As it's run here, against 18 measured levels of s and p elements on a site (13 in Si or Ge), this method was 0.08 eV off on average, or 9% of the gap (36% at worst), and mostly too high, where guessing mid-gap is 32% off. That passed our mark. The tests of the method as it's run here weren't blind: the calculation, and our rules for which values count, were refined after results on those cases had been seen, though nothing was fitted to them."}, "values": {"host_band_gap_eV": 1.59, "stable_charges": [0, -1, -2], "transition_levels": [{"charges": "0/-1", "above_valence_band_eV": 0.55, "below_conduction_band_eV": 1.04}, {"charges": "-1/-2", "above_valence_band_eV": 0.97, "below_conduction_band_eV": 0.62}], "capture_of_a_carrier": {"check_of_the_relaxation_energy": {"method": "r²SCAN+rVV10 in VASP, on its own structures, corrected for each cell's size", "in_the_first_supercell_at_one_k_point_eV": 0.1, "in_114_atoms_with_four_k_points_eV": 0.11}, "charge_before": -2, "captures": "hole", "zero_phonon_line_eV": 0.97, "relaxation_energy_eV": 0.1, "mean_phonon_energy_meV": 23, "huang_rhys_factor": 4.4, "classical_barrier_to_nonradiative_capture_eV": 1.81, "emission_peak_if_radiative_eV": 0.87, "emission_width_at_300_K_eV": 0.18}}}, "DD-RSH-CAM": {"method": {"name": "DD-RSH-CAM supercell at one k-point, with the atoms relaxed from where r²SCAN+rVV10 left them after a search in PBEsol, and corrected for its size, with r²SCAN+rVV10's changes of energy in a larger supercell of 114 atoms at four k-points", "program": "Our DFT code, after the semilocal runs in VASP 6.6.1, with our own scripts for the search, the relaxations and the size correction", "known_error": "As it's run here, against 16 measured levels of s and p elements on a site (13 in Si or Ge), this method was 0.10 eV off on average, or 10% of the gap (42% at worst), and mostly too high, where guessing mid-gap is 31% off. That passed our mark. It gave no value for 2 more. The tests of the method as it's run here weren't blind: the calculation, and our rules for which values count, were refined after results on those cases had been seen, though nothing was fitted to them."}, "values": {"host_band_gap_eV": 1.62, "stable_charges": [1, 0, -1, -2], "transition_levels": [{"charges": "+1/0", "above_valence_band_eV": 0.02, "below_conduction_band_eV": 1.6}, {"charges": "0/-1", "above_valence_band_eV": 0.61, "below_conduction_band_eV": 1.01}, {"charges": "-1/-2", "above_valence_band_eV": 1.02, "below_conduction_band_eV": 0.6}], "capture_of_a_carrier": {"check_of_the_relaxation_energy": {"method": "r²SCAN+rVV10 in VASP, on its own structures, corrected for each cell's size", "in_the_first_supercell_at_one_k_point_eV": 0.16, "in_114_atoms_with_four_k_points_eV": 0.13}, "charge_before": 0, "captures": "electron", "zero_phonon_line_eV": 1.01, "relaxation_energy_eV": 0.14, "mean_phonon_energy_meV": 22, "huang_rhys_factor": 6.6, "classical_barrier_to_nonradiative_capture_eV": 1.3, "emission_peak_if_radiative_eV": 0.87, "emission_width_at_300_K_eV": 0.21}}}}, "formation_energy_from_the_elements_in_mid_gap": {"about": "The guest comes from its element at 0 K, and any atom that it replaces returns to its own, so no compound limits their chemical potentials. The Fermi level is in the middle of HSE06's gap, and each method has its own lowest charge there. The elements have r²SCAN's structures and magnetic orders in each method, but for weak moments and moves worth under 0.05 eV, and any change that r²SCAN found in a larger supercell is added in each. Unless it's noted otherwise, the r²SCAN and rev-vdW-DF2 values are VASP's, shifted by our DFT code's difference from it on single points in r²SCAN. The HSE06 value comes from the same code and supercells as its levels, with no dispersion forces. The rev-vdW-DF2 value comes from single points in VASP on r²SCAN's structures and spins, at each charge within 0.5 eV of the lowest in r²SCAN. HSE06's and rev-vdW-DF2's formation energies haven't been checked against measurements.", "r²SCAN+rVV10": {"program": "VASP, shifted towards our DFT code", "charge": -1, "energy_eV": 3.6}, "HSE06": {"program": "our DFT code", "charge": -1, "energy_eV": 3.6, "by_charge_with_fermi_level_at_valence_band_top_eV": {"0": 3.84, "−1": 4.39, "−2": 5.37}}, "rev-vdW-DF2": {"program": "VASP, shifted towards our DFT code", "charge": -1, "energy_eV": 3.35}, "agreement": {"on_the_sign": "they agree", "spread_eV": 0.25, "spread_as_percent_of_the_mean_size": 7}}, "explaining_quantities": {"about": "These are for the first supercell, and the charges that came out stable, except those whose energy is only an estimate. Each functional relaxes from the last one's structure, and stops once it's predicted to gain under 8 meV more (16 in r²SCAN, after its first step), so distances may be a few hundredths of an Å off its own minimum, or still the last one's. One k-point can split bonds that should be equal, by as much as 6% for a soft centre in a narrow gap, and so a splitting of that size doesn't show a real distortion. A guest's move off its site may be false too. Orbitals are Kohn–Sham ones at the supercell's one k-point, which misses the band edges, and count from that functional's own valence-band top with no correction for the cell's charge, so they aren't transition levels. The nearest atoms needn't all be bonded.", "host_band_edges_on_r²SCAN+rVV10's_structure_with_the_mean_potentials_aligned": {"r²SCAN+rVV10": {"valence_band_top_eV": 0.0, "conduction_band_bottom_eV": 1.15}, "HSE06": {"valence_band_top_eV": -0.25, "conduction_band_bottom_eV": 1.33}}, "host_static_permittivity_in_r²SCAN_principal_values": [5.4, 13.3, 13.3], "r²SCAN+rVV10": {"moments_and_shares": "within VASP's atomic spheres", "nearest_atoms_of_the_replaced_atom_Å": {"W": [2.4, 2.41, 2.41]}, "by_charge": {"+1": {"no_atom_moved_in_this_functional": true, "nearest_atoms_Å": {"S": [3.0, 3.01, 3.03, 3.19, 3.21, 3.24, 3.25, 3.26, 3.27], "W": [3.02, 3.05, 3.07]}, "guest_off_its_site_Å": 0.76, "largest_move_of_a_host_atom_Å": 0.15, "the_cell's_moment_μB": 1, "moment_on_the_guest_μB": 0.11, "highest_filled_orbital": {"eV": -0.3, "percent_on_the_guest": 5}, "lowest_empty_orbital": {"eV": 0.09, "percent_on_the_guest": 13}}, "0": {"is_settled": false, "no_atom_moved_in_this_functional": true, "nearest_atoms_Å": {"W": [2.92, 2.94, 2.95], "S": [3.12, 3.13, 3.13, 3.21, 3.21, 3.21, 3.22, 3.22, 3.22]}, "guest_off_its_site_Å": 0.61, "largest_move_of_a_host_atom_Å": 0.14, "the_cell's_moment_μB": 2, "moment_on_the_guest_μB": 0.23, "highest_filled_orbital": {"eV": -0.11, "percent_on_the_guest": 12}, "lowest_empty_orbital": {"eV": 0.38, "percent_on_the_guest": 14}}, "-1": {"no_atom_moved_in_this_functional": true, "nearest_atoms_Å": {"W": [2.83, 2.86, 2.86], "S": [3.17, 3.19, 3.19, 3.19, 3.19, 3.2, 3.2, 3.23, 3.23]}, "guest_off_its_site_Å": 0.53, "largest_move_of_a_host_atom_Å": 0.1, "the_cell's_moment_μB": 1, "moment_on_the_guest_μB": 0.13, "highest_filled_orbital": {"eV": 0.31, "percent_on_the_guest": 15}, "lowest_empty_orbital": {"eV": 0.7, "percent_on_the_guest": 16}}, "-2": {"no_atom_moved_in_this_functional": true, "nearest_atoms_Å": {"W": [2.78, 2.79, 2.8], "S": [3.2, 3.2, 3.21, 3.21, 3.21, 3.21, 3.21, 3.22, 3.22]}, "guest_off_its_site_Å": 0.48, "largest_move_of_a_host_atom_Å": 0.06, "the_cell's_moment_μB": 0, "highest_filled_orbital": {"eV": 0.64, "percent_on_the_guest": 16}, "lowest_empty_orbital": {"eV": 1.52, "percent_on_the_guest": 0}}}}, "HSE06": {"moments_and_shares": "Hirshfeld's and Voronoi's, in our DFT code", "nearest_atoms_of_the_replaced_atom_Å": {"W": [2.39, 2.4, 2.4]}, "by_charge": {"0": {"no_atom_moved_in_this_functional": true, "nearest_atoms_Å": {"W": [2.91, 2.93, 2.94], "S": [3.14, 3.15, 3.15, 3.21, 3.21, 3.21, 3.22, 3.22, 3.22]}, "guest_off_its_site_Å": 0.61, "largest_move_of_a_host_atom_Å": 0.14, "the_cell's_moment_μB": 2, "moment_on_the_guest_μB": 0.33, "highest_filled_orbital": {"eV": -0.16, "percent_on_the_guest": 16}, "lowest_empty_orbital": {"eV": 0.76, "percent_on_the_guest": 17}}, "-1": {"no_atom_moved_in_this_functional": true, "nearest_atoms_Å": {"W": [2.82, 2.85, 2.86], "S": [3.19, 3.19, 3.19, 3.2, 3.2, 3.2, 3.21, 3.23, 3.23]}, "guest_off_its_site_Å": 0.53, "largest_move_of_a_host_atom_Å": 0.1, "the_cell's_moment_μB": 1, "moment_on_the_guest_μB": 0.17, "highest_filled_orbital": {"eV": 0.28, "percent_on_the_guest": 17}, "lowest_empty_orbital": {"eV": 1.11, "percent_on_the_guest": 18}}, "-2": {"no_atom_moved_in_this_functional": true, "nearest_atoms_Å": {"W": [2.77, 2.79, 2.79], "S": [3.2, 3.2, 3.21, 3.21, 3.22, 3.22, 3.23, 3.23, 3.23]}, "guest_off_its_site_Å": 0.48, "largest_move_of_a_host_atom_Å": 0.06, "the_cell's_moment_μB": 0, "highest_filled_orbital": {"eV": 0.63, "percent_on_the_guest": 18}, "lowest_empty_orbital": {"eV": 1.94, "percent_on_the_guest": 0}}}}, "DD-RSH-CAM": {"moments_and_shares": "Hirshfeld's and Voronoi's, in our DFT code", "nearest_atoms_of_the_replaced_atom_Å": {"W": [2.39, 2.4, 2.4]}, "by_charge": {"+1": {"nearest_atoms_Å": {"S": [3.01, 3.02, 3.04, 3.2, 3.21, 3.25, 3.25, 3.26, 3.26], "W": [3.03, 3.06, 3.08]}, "guest_off_its_site_Å": 0.78, "largest_move_of_a_host_atom_Å": 0.15, "the_cell's_moment_μB": 1, "moment_on_the_guest_μB": 0.15, "highest_filled_orbital": {"eV": -0.32, "percent_on_the_guest": 6}, "lowest_empty_orbital": {"eV": 0.49, "percent_on_the_guest": 16}}, "0": {"nearest_atoms_Å": {"W": [2.92, 2.95, 2.95], "S": [3.14, 3.14, 3.14, 3.21, 3.21, 3.22, 3.22, 3.22, 3.23]}, "guest_off_its_site_Å": 0.63, "largest_move_of_a_host_atom_Å": 0.14, "the_cell's_moment_μB": 2, "moment_on_the_guest_μB": 0.31, "highest_filled_orbital": {"eV": -0.14, "percent_on_the_guest": 18}, "lowest_empty_orbital": {"eV": 0.82, "percent_on_the_guest": 18}}, "-1": {"nearest_atoms_Å": {"W": [2.83, 2.86, 2.87], "S": [3.18, 3.19, 3.19, 3.2, 3.2, 3.21, 3.21, 3.24, 3.24]}, "guest_off_its_site_Å": 0.54, "largest_move_of_a_host_atom_Å": 0.11, "the_cell's_moment_μB": 1, "moment_on_the_guest_μB": 0.17, "highest_filled_orbital": {"eV": 0.31, "percent_on_the_guest": 17}, "lowest_empty_orbital": {"eV": 1.15, "percent_on_the_guest": 18}}, "-2": {"nearest_atoms_Å": {"W": [2.78, 2.79, 2.79], "S": [3.2, 3.2, 3.21, 3.21, 3.22, 3.22, 3.24, 3.24, 3.24]}, "guest_off_its_site_Å": 0.48, "largest_move_of_a_host_atom_Å": 0.07, "the_cell's_moment_μB": 0, "highest_filled_orbital": {"eV": 0.64, "percent_on_the_guest": 18}, "lowest_empty_orbital": {"eV": 2.0, "percent_on_the_guest": 0}}}}}, "structure": {"host": {"relaxed_in": "r²SCAN+rVV10", "relaxed_by": "our DFT code", "cell": {"a": 3.17, "c": 12.494}, "sites": [["W", "2c", "1/3", "2/3", 0.25], ["S", "4f", "1/3", "2/3", 0.6249]], "starting_structure": "a measured one from the Crystallography Open Database"}, "defect_in_r²SCAN+rVV10": {"supercell_vectors_Å": [[9.511, 0.0, 0.0], [4.756, 8.237, 0.0], [0.0, 0.0, 12.494]], "the_16_nearest_atoms_from_the_guest_by_charge_Å": {"+1": [["S", -1.59, -0.88, -2.39], ["S", 1.61, -0.88, -2.39], ["W", -1.56, -0.85, 2.44], ["S", 0.01, 1.87, -2.39], ["W", 1.59, -0.83, 2.46], ["W", 0.03, 1.84, 2.47], ["S", 1.56, -2.65, 0.85], ["S", -1.56, -2.67, 0.84], ["S", -1.55, 2.72, 0.86], ["S", -3.13, 0.04, 0.84], ["S", 3.14, 0.05, 0.85], ["S", 1.58, 2.73, 0.85], ["W", 0.01, 0.03, -3.94], ["S", 0.0, 0.03, 4.01], ["W", 0.01, -3.58, 2.4], ["S", 0.01, -3.62, -2.37]], "0, not settled": [["W", -1.55, -0.9, 2.3], ["W", 1.58, -0.92, 2.3], ["W", 0.0, 1.84, 2.31], ["S", -1.59, -0.92, -2.53], ["S", 1.6, -0.92, -2.53], ["S", 0.0, 1.84, -2.54], ["S", 3.13, 0.0, 0.71], ["S", 1.56, 2.72, 0.71], ["S", -3.14, 0.0, 0.7], ["S", -1.57, -2.72, 0.71], ["S", -1.58, 2.72, 0.71], ["S", 1.57, -2.73, 0.71], ["S", 0.01, 0.0, 3.84], ["W", 0.0, 0.0, -4.09], ["W", 0.0, -3.64, 2.27], ["W", -3.15, 1.83, 2.27]], "-1": [["W", -1.58, -0.89, 2.17], ["W", 1.63, -0.86, 2.18], ["W", 0.05, 1.85, 2.19], ["S", -1.57, -0.9, -2.6], ["S", 1.61, -0.9, -2.6], ["S", -1.58, -2.72, 0.59], ["S", 1.59, -2.7, 0.61], ["S", 0.02, 1.84, -2.61], ["S", -1.55, 2.73, 0.61], ["S", -3.15, 0.01, 0.58], ["S", 1.6, 2.74, 0.6], ["S", 3.17, 0.02, 0.59], ["S", 0.01, 0.01, 3.7], ["W", 0.02, 0.01, -4.16], ["W", 0.01, -3.62, 2.15], ["W", -3.14, 1.83, 2.15]], "-2": [["W", -1.6, -0.92, 2.08], ["W", 1.61, -0.93, 2.08], ["W", 0.0, 1.86, 2.09], ["S", 3.15, -0.01, 0.51], ["S", 1.57, 2.74, 0.52], ["S", -3.17, -0.01, 0.51], ["S", -1.59, 2.74, 0.53], ["S", 1.58, -0.92, -2.64], ["S", -1.58, -0.92, -2.64], ["S", 0.0, 1.82, -2.65], ["S", -1.59, -2.75, 0.51], ["S", 1.58, -2.76, 0.52], ["S", 0.0, -0.01, 3.58], ["W", 3.17, 1.83, 2.07], ["W", -3.18, 1.83, 2.07], ["W", 0.0, -3.67, 2.07]]}}}, "notes": {"on all the methods": ["Charges from +2 to −2 were calculated, in a supercell of 54 atoms whose images lie 9.5 Å apart. There, at one mean-value k-point, away from Γ, VASP relaxed 40 defect structures with PBEsol, and then, with r²SCAN+rVV10, the best at each charge that the defect held. A relaxation stops, often at its first step in the second functional, once it is predicted to gain under 4 meV more in the first or 8 meV in the second (16 after its first step), and that gain is counted. One that runs out of steps may have up to 50 meV left. The size correction (after Kumagai and Oba) uses a static permittivity of 5.4 to 13.3 by axis. That correction takes the crystal as uniform, and served for the search's comparisons of sites, structures and spins in PBEsol and r²SCAN+rVV10, and for relaxation energies. For the formation energies and levels it was then replaced, in each functional and supercell, by a like correction for a Gaussian charge in a stack of dielectric slabs, one for each layer, with 0.8 Å of vacuum between them and the same overall permittivities. That includes a dipole across the nearest gap between layers, whose size was matched to the far atoms' potentials. None of the tests against measurements used the slabs. Of the structures in PBEsol, 20 began from random distortions, at charges of +2, +1, 0, −1 and −2. Where PBEsol left other forms near the best there, the lowest few were relaxed in r²SCAN+rVV10 too. Last, two in PBEsol began from the best structure of a nearby charge. That stage found no clearly lower state that is counted.", "Only the nearest neighbours are listed, so longer bonds may be left out.", "Every value leaves out spin–orbit coupling, which in r²SCAN+rVV10 narrows the host's gap by 0.05 eV (4%).", "The host was relaxed with its symmetry kept. On a coarser k-mesh that both codes took, VASP's gap with the supercell's PAW files differs from our DFT code's in HSE06 by +0.033 eV (+2.1%), and in DD-RSH-CAM by +0.042 eV (+2.6%). The conduction-band bottom is set by our DFT code's gap, so depths below it from VASP's cells would change by as much against VASP's own.", "DD-RSH-CAM's share of exact exchange comes from the electronic permittivity in r²SCAN, and wasn't made self-consistent. Fitted to the screening in the random-phase approximation on r²SCAN's bands, its inverse range is 1.40 Å⁻¹.", "The search can still miss a lower structure. In 91 settled defects of a random sample, twelve further random starting structures at each charge that they held lowered the least energy at some Fermi level by over 0.1 eV in 11, in r²SCAN's first supercell. The median of those falls was 0.4 eV (17% of the gap), and the largest 1.9 eV. Counting unstable charges too, 27 of 424 states fell by over 0.1 eV. This record's values include no such further random structures.", "To scale any error here, 0.1 eV is 6.3% of this crystal's gap in HSE06. The tests and other runs of ours that the methods' notes cite mostly used earlier builds of the programs."], "on r²SCAN+rVV10": ["Aligned by the mean electrostatic potential, HSE06's valence-band top lies 0.25 eV below r²SCAN+rVV10's, and its conduction-band bottom 0.19 eV above r²SCAN+rVV10's, whose gap is 1.15 eV with the supercell's settings. Unless it is said below, a deep level stays put while those edges move, so its depth changes by that edge's shift.", "With r²SCAN+rVV10, VASP also relaxed the states that are stable or nearly so in a larger supercell, of 114 atoms whose images lie 13.8 Å apart, and corrected them likewise. That changed their energies by −0.08 eV at +2, −0.02 eV at +1, 0.00 eV at 0, +0.04 eV at −1 and +0.03 eV at −2. In that cell they and the perfect crystal were last relaxed with four k-points in place of one, which by itself changed their energies by up to 0.01 eV. The results include those changes, while the structures and the relaxation that follows a capture are the first cell's. Any other charge takes the change of the nearest one that was repeated. Counting from the valence-band top, the first cell alone gave (+1/0) at 0.04 eV; (0/−1) at 0.60 eV; (−1/−2) at 1.07 eV.", "At a charge of −2, it has 3 W at 2.79 Å and 9 S at 3.20 to 3.22 Å, where S had 3 W at 2.41 Å and 6 S at 3.17 Å, and lies 0.5 Å off the site. At a charge of −1, with one unpaired electron and 71% of the atoms' spin on two W and one Sn, it has 3 W at 2.83 to 2.86 Å and 9 S at 3.17 to 3.23 Å, where S had 3 W at 2.41 Å and 6 S at 3.17 Å, and lies 0.5 Å off the site. At a charge of 0, with two unpaired electrons and 77% of the atoms' spin on three W and one Sn, it has 3 W at 2.92 to 2.95 Å and 9 S at 3.12 to 3.22 Å, where S had 3 W at 2.41 Å and 6 S at 3.17 Å, and lies 0.6 Å off the site. At a charge of +1, with one unpaired electron and 57% of the atoms' spin on two W, it has 9 S at 3.00 to 3.27 Å and 3 W at 3.02 to 3.07 Å, where S had 3 W at 2.41 Å and 6 S at 3.17 Å, and lies 0.8 Å off the site.", "At a charge of 0 the defect can capture an electron from the conduction-band bottom, which frees 0.94 eV. The atoms then move, by 2.0 amu^½ Å in mass-weighted distance, and give 0.16 eV to phonons, so the emission peaks at 0.79 eV. By the forces that set off that motion, the phonons' mean energy is 21 meV, and so the Huang–Rhys factor is 7.4. That makes the band 0.13 eV wide at half its height in the cold, and 0.22 eV at 300 K. The two states' parabolas cross 0.99 eV up, which is the classical barrier to capture without light. Any error in HSE06's gap passes into these energies. Stiff modes rule the phonons' mean energy, so the Huang–Rhys factor is a lower bound. In our tests of an earlier version of this method in GaN, emission peaks were 0.15 to 0.9 eV too low, or 4 to 26% of its gap.", "Each layer's mean position in its plane was held, since in a supercell one defect can make whole layers slide, as it couldn't in a large crystal. The spin isn't settled, since in the first supercell, with no unpaired electrons the charge of 0 lies only about 0.10 eV higher than with two.", "These further numbers aren't settled. At a charge of −1 the search for a trapped hole found one that is bound by 0.84 eV, but only 23% of it lies on its leading atom. The distortion that traps the hole costs 0.11 eV, so that its light would peak at 0.62 eV.", "The supercell's shape and volume were held, and the strain around this Sn reaches its images, so the formation energies may be too high or too low.", "At a charge of +2, where it isn't stable, the last carriers may be the band's own, which only so small a cell holds near the defect. The level (+1/0) lies inside r²SCAN's own valence band, and would leave the gap if it moved with that edge to HSE06's. The level (+1/0) lies so near the valence-band top that the charge +1 may not be stable.", "The chemical potentials rest on energies at 0 K in r²SCAN+rVV10, by our DFT code, of the elements, the host and any competing phases, each relaxed within its symmetry and searched for lower magnetic states in small cells. Those phases were picked from lists of known and predicted crystals by earlier calculations and learned potentials' estimates, so one may have been missed. Unmeasured cells that seem to be only the host with a little of the guest weren't counted."], "on HSE06": ["Our DFT code then relaxed the perfect cell and six of the defect's structures in HSE06, on the same lattice but without dispersion forces. The perfect cell's atoms moved by up to 0.01 Å, which gained 0.04 eV, and the defect's structures were given the same moves beforehand. The valence-band top and the gap of 1.59 eV are HSE06's by our DFT code for the crystal's own cell, whose atoms were relaxed likewise, but on a k-mesh and with its symmetry kept. That widened the gap by 0.01 eV.", "At each structure's end our DFT code searched for a lower electronic state, with the net spin free. The atoms were held in that search, so it can miss a state that is lower only once they have moved. For the states that count it found none more than 0.03 eV lower.", "With r²SCAN+rVV10, VASP also relaxed the states that are stable or nearly so in a larger supercell, of 114 atoms whose images lie 13.8 Å apart, and corrected them likewise. That changed their energies by −0.08 eV at +2, −0.02 eV at +1, 0.00 eV at 0, +0.04 eV at −1 and +0.03 eV at −2. In that cell they and the perfect crystal were last relaxed with four k-points in place of one, which by itself changed their energies by up to 0.01 eV. HSE06 wasn't run in that cell, and its energies at those charges are given the same changes. Any other charge takes the change of the nearest one that was repeated.", "As the Fermi level rises through the gap, the defect's charge goes from 0 to −1, then −2. (0/−1) lies 0.55 eV above the valence-band top and 1.04 eV below the conduction-band bottom. (−1/−2) lies 0.97 eV above the valence-band top and 0.62 eV below the conduction-band bottom. No positive state was found to be stable in the gap (though the crossing (+1/0) lies only 0.05 eV inside the valence band).", "Counting from the valence-band top, the study from r²SCAN+rVV10's energies, in HSE06's gap of 1.58 eV on r²SCAN's structure, has (+1/0) at 0.06 eV; (0/−1) at 0.64 eV; (−1/−2) at 1.06 eV.", "At a charge of −2, it has 3 W at 2.78 Å and 9 S at 3.20 to 3.23 Å, where S had 3 W at 2.40 Å and 6 S at 3.17 Å, and lies 0.5 Å off the site. At a charge of −1, with one unpaired electron and 67% of the atoms' spin on two W and one Sn, it has 3 W at 2.82 to 2.86 Å and 9 S at 3.19 to 3.23 Å, where S had 3 W at 2.40 Å and 6 S at 3.17 Å, and lies 0.5 Å off the site. At a charge of 0, with two unpaired electrons and 71% of the atoms' spin on three W and one Sn, it has 3 W at 2.91 to 2.94 Å and 9 S at 3.14 to 3.22 Å, where S had 3 W at 2.40 Å and 6 S at 3.17 Å, and lies 0.6 Å off the site.", "The defect's own relaxation in HSE06 gained 0.02 eV at +2, 0.01 eV at +1, 0.00 eV at 0, 0.00 eV at −1 and 0.00 eV at −2.", "At a charge of −2 the defect can capture a hole from the valence-band top, which frees 0.97 eV. The atoms then move, by 1.8 amu^½ Å in mass-weighted distance, and give 0.10 eV to phonons, so the emission peaks at 0.87 eV. By the forces that set off that motion, the phonons' mean energy is 23 meV, and so the Huang–Rhys factor is 4.4. That makes the band 0.12 eV wide at half its height in the cold, and 0.18 eV at 300 K. The two states' parabolas cross 1.8 eV up, which is the classical barrier to capture without light. Any error in HSE06's gap passes into these energies. Stiff modes rule the phonons' mean energy, so the Huang–Rhys factor is a lower bound. This hybrid's light, as it's calculated here, wasn't checked against measurement.", "Each layer's mean position in its plane was held, since in a supercell one defect can make whole layers slide, as it couldn't in a large crystal."], "on DD-RSH-CAM": ["Our DFT code then relaxed the perfect cell and six of the defect's structures in DD-RSH-CAM, on the same lattice but without dispersion forces. The perfect cell's atoms moved by up to 0.01 Å, which gained 0.03 eV, and the defect's structures were given the same moves beforehand. The valence-band top and the gap of 1.62 eV are DD-RSH-CAM's by our DFT code for the crystal's own cell, whose atoms were relaxed likewise, but on a k-mesh and with its symmetry kept. That widened the gap by 0.01 eV. DD-RSH-CAM's share of exact exchange falls from 100% at short range to 9% at long range, which is the inverse of the crystal's electronic permittivity, and is half way between at 0.3 Å. Where a band edge is made of d levels whose shell isn't full, DD-RSH-CAM's gap can be far too wide: by 1 to 3 eV in the monoxides from MnO to NiO (Liu et al., 2020, J. Phys.: Condens. Matter 32, 015502). In our tests it is 0.7 eV too wide in TiO₂, whose shell is empty, and in LiCoO₂, whose cobalt has no moment, it is 6.5 eV where HSE06 gives 4.2.", "At each structure's end our DFT code searched for a lower electronic state, with the net spin free. The atoms were held in that search, so it can miss a state that is lower only once they have moved. For the states that count it found none more than 0.03 eV lower.", "With r²SCAN+rVV10, VASP also relaxed the states that are stable or nearly so in a larger supercell, of 114 atoms whose images lie 13.8 Å apart, and corrected them likewise. That changed their energies by −0.08 eV at +2, −0.02 eV at +1, 0.00 eV at 0, +0.04 eV at −1 and +0.03 eV at −2. In that cell they and the perfect crystal were last relaxed with four k-points in place of one, which by itself changed their energies by up to 0.01 eV. DD-RSH-CAM wasn't run in that cell, and its energies at those charges are given the same changes. Any other charge takes the change of the nearest one that was repeated.", "As the Fermi level rises through the gap, the defect's charge goes from +1 to 0, then −1, then −2. (+1/0) lies 0.02 eV above the valence-band top and 1.60 eV below the conduction-band bottom. (0/−1) lies 0.61 eV above the valence-band top and 1.01 eV below the conduction-band bottom. (−1/−2) lies 1.02 eV above the valence-band top and 0.60 eV below the conduction-band bottom.", "Counting from the valence-band top, the study from r²SCAN+rVV10's energies, in HSE06's gap of 1.6 eV, has (+1/0) at 0.06 eV; (0/−1) at 0.64 eV; (−1/−2) at 1.06 eV. That puts (+1/0) 1.52 eV, (0/−1) 0.94 eV and (−1/−2) 0.52 eV below HSE06's conduction-band bottom.", "At a charge of −2, it has 3 W at 2.79 Å and 9 S at 3.20 to 3.24 Å, where S had 3 W at 2.40 Å and 6 S at 3.17 Å, and lies 0.5 Å off the site. At a charge of −1, with one unpaired electron and 67% of the atoms' spin on two W and one Sn, it has 3 W at 2.83 to 2.87 Å and 9 S at 3.18 to 3.24 Å, where S had 3 W at 2.40 Å and 6 S at 3.17 Å, and lies 0.5 Å off the site. At a charge of 0, with two unpaired electrons and 72% of the atoms' spin on three W and one Sn, it has 3 W at 2.92 to 2.95 Å and 9 S at 3.14 to 3.23 Å, where S had 3 W at 2.40 Å and 6 S at 3.17 Å, and lies 0.6 Å off the site. At a charge of +1, with one unpaired electron and 65% of the atoms' spin on two W and one Sn, it has 9 S at 3.01 to 3.26 Å and 3 W at 3.03 to 3.08 Å, where S had 3 W at 2.40 Å and 6 S at 3.17 Å, and lies 0.8 Å off the site.", "The defect's own relaxation in DD-RSH-CAM gained 0.02 eV at +2, 0.01 eV at +1, 0.01 eV at 0, 0.01 eV at −1 and 0.00 eV at −2.", "At a charge of 0 the defect can capture an electron from the conduction-band bottom, which frees 1.01 eV. The atoms then move, by 1.9 amu^½ Å in mass-weighted distance, and give 0.14 eV to phonons, so the emission peaks at 0.87 eV. By the forces that set off that motion, the phonons' mean energy is 22 meV, and so the Huang–Rhys factor is 6.6. That makes the band 0.13 eV wide at half its height in the cold, and 0.21 eV at 300 K. The two states' parabolas cross 1.3 eV up, which is the classical barrier to capture without light. Any error in DD-RSH-CAM's gap passes into these energies. Stiff modes rule the phonons' mean energy, so the Huang–Rhys factor is a lower bound. This hybrid's light, as it's calculated here, wasn't checked against measurement.", "Each layer's mean position in its plane was held, since in a supercell one defect can make whole layers slide, as it couldn't in a large crystal.", "The level (+1/0) lies so near the valence-band top that the charge +1 may not be stable."]}, "run_times": ["HSE06 single point, with a search for lower states, in our DFT code (54 atoms): 169 s on 8 vCPUs (AMD EPYC).", "HSE06 relaxation, with a search for lower states, in our DFT code (54 atoms): 97 s on 8 vCPUs (AMD EPYC).", "HSE06 band edges of the host in our DFT code (6 atoms): 5 s on 16 vCPUs (AMD EPYC).", "HSE06 relaxation of the host's own cell in our DFT code (6 atoms): 15 s on 8 vCPUs (AMD EPYC).", "HSE06 band edges of the host in our DFT code (6 atoms): 19 s on 8 vCPUs (AMD EPYC).", "HSE06 relaxation, with a search for lower states, in our DFT code, 6 runs (54 atoms): 17 to 22 s each on one H200.", "DD-RSH-CAM single point, with a search for lower states, in our DFT code (54 atoms): 373 s on 8 vCPUs (AMD EPYC).", "DD-RSH-CAM relaxation, with a search for lower states, in our DFT code (54 atoms): 121 s on 8 vCPUs (AMD EPYC).", "DD-RSH-CAM band edges of the host in our DFT code (6 atoms): 8 s on 16 vCPUs (AMD EPYC).", "DD-RSH-CAM relaxation of the host's own cell in our DFT code (6 atoms): 13 s on 8 vCPUs (AMD EPYC).", "DD-RSH-CAM band edges of the host in our DFT code (6 atoms): 12 s on 8 vCPUs (AMD EPYC).", "DD-RSH-CAM relaxation, with a search for lower states, in our DFT code, 6 runs (54 atoms): 21 to 38 s each on one H200.", "HSE06 single point, with a search for lower states, in our DFT code (54 atoms): 19 s on one H100.", "DD-RSH-CAM single point, with a search for lower states, in our DFT code (54 atoms): 25 s on one H200.", "HSE06 single point of a reference in our DFT code, 2 runs (2 to 32 atoms): 19 to 120 s each on 8 vCPUs (Intel Xeon).", "r²SCAN+rVV10 single point, with a search for lower states, in our DFT code, 5 runs (54 atoms): 24 to 220 s each on 8 vCPUs (AMD EPYC, Intel Xeon).", "r²SCAN+rVV10 single point of a reference in our DFT code, 2 runs (2 to 32 atoms): 3 to 5 s each on 8 vCPUs (AMD EPYC).", "G₀W₀ of the host in our DFT code (6 atoms): 26 s on 16 vCPUs (Intel Xeon).", "G₀W₀ of a doped supercell in our DFT code (54 atoms): 108 s on 16 vCPUs (Intel Xeon)."]}